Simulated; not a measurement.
{"formula": "SrCoIrGe2", "space_group": "I-4m2", "property": "Bader charges", "method": {"name": "r²SCAN, with Bader's analysis of the density", "program": "our DFT code", "known_error": "In our tests on over 100 crystals, our DFT code's and VASP's mean charges of an element differed by 0.01 e in the median, and by about 0.3 e at most, in perchlorates, where our DFT code's match a calculation with all the electrons."}, "notes": ["A Bader charge is not an oxidation state: in a salt it's usually smaller, and in an alloy it also counts how the atoms share the space.", "Our own script averages the atoms' charges, and gives any maximum of the density on a bond between two like atoms of a non-metal or metalloid to those atoms.", "Electrons between the atoms, as in an electride, count as an atom's unless the density has a maximum there.", "The values leave out spin–orbit coupling.", "The remaining notes are on the crystal's structure and ground state.", "r²SCAN puts the magnetic metals Cr, Fe and Co too low in energy beside many of their compounds, so one that has been made can seem unstable, most of all where that element is among its competing phases."], "caution": "The crystal's structure or ground state is in some doubt; see the notes after the results.", "structure": {"cell": {"a": 4.108, "c": 10.894}, "sites": [["Sr", "2a", 0, 0, 0], ["Co", "2c", 0, 0.5, 0.25], ["Ir", "2d", 0, 0.5, 0.75], ["Ge", "4e", 0, 0, 0.3651]], "relaxed_in": "r²SCAN", "starting_structure": "a calculated one from the Open Quantum Materials Database"}, "values": {"mean_charges_e": {"Sr": 1.39, "Co": -0.04, "Ir": -1.03, "Ge": -0.16}, "mean_basin_volumes_Å3": {"Sr": 17.6, "Co": 14.1, "Ir": 22.5, "Ge": 18.9}}, "ground_state": {"method": "r²SCAN", "program": "our DFT code", "energy_above_hull_meV_per_atom": 12, "magnetic_order": "antiferromagnetic", "kind_of_order_is_decided_in_this_method": false}, "notes_on_the_results": {"notes": ["The remaining notes are on the crystal's structure and ground state.", "The magnetic order is undecided, since the lowest states are too close to rank with confidence. Only some starts reach its moments, and DFT often gives such a metal moments that the real one lacks, so this one's may not be real."]}, "run_times": {"this_property": ["Our DFT code, r²SCAN single point with Bader charges (10 atoms, 576 k-points, spin-polarised): 68 s on 16 vCPUs (AMD EPYC)."]}}